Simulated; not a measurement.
{"material": "amorphous SiO₂/largely crystalline HfO₂ with an oxide layer of 75% Sc and 25% Nb", "family": "dipole layers between amorphous silica and largely crystalline hafnia", "design": {"dopant": "Sc", "codopant": "Nb", "share": 25}, "added_cations_1e14_per_cm2": {"Nb": 1.81, "Sc": 5.44}, "method": "Learned potentials made this structure. NEP89 quenched the two films, and PET-MAD relaxed them, and then, with every mass set to 25 u, melted the middle of the stack at 5000 K, held it at 3200 K for 4.5 ps, cooled it to 1400 K in 9 ps and then to 100 K, and relaxed it. r²SCAN at 500 eV (PAW, Γ point, dipole correction) then relaxed it for up to 12 steps, towards 0.12 eV/Å. Atoms tagged 0 stayed where the potentials put them, and those tagged 2 moved as one body. The undoped stacks' and crystalline oxides' values were calculated beforehand in the DFT code, with the same PAW files. A threshold shift is the vacuum step of a blank, which is the same stack with a layer of HfO₂, less this stack's.", "check_against_measurements": "This method missed its check: for six elements, differences between mean shifts were 0.32 V off, where 0.25 was allowed and predicting no change gives 0.44. That supports a large change's direction, and not its size. The other quantities are unchecked. No measured shift was compared for Nb. Measured with Sc alone, in other stacks: −0.05 V for a whole film of its oxide, with fixed charge taken out (Adachi et al., ECS Transactions 11(4), 157, 2007).", "limits": "There is no silicon channel, gate metal or fixed charge, and the layer was put at the interface by hand. The potentials have no explicit long-range electrostatics. PET-MAD's energies favour large dipoles more than r²SCAN's do, so it probably exaggerates differences between layers. The slab's free faces can set its gap. The melt's height is fixed by an assumed volume for each oxide, which the added thickness mostly repeats.", "note": "This is one small glass. Its step scatters from glass to glass by 0.6 to 1.2 V, depending on the layer, so only the mean of many is a prediction. A state's shares are as the DFT code divides it among the atoms, and another division would give other shares.", "zero_of_the_shifts": "The blank only adds HfO₂ to HfO₂, which should shift nothing, yet its vacuum step lies 0.26 ± 0.05 V from that of the stack with no layer, for an unknown cause. So the zero of these shifts is unsure by about that much, and those from the blank were mostly more negative than the measured ones. This layer's mean shift is negative from the blank and positive from the stack with no layer, so the calculation doesn't show which way it moves a threshold.", "threshold_shift_of_all_cells_V": {"mean": -0.209, "standard_error": 0.058, "cells": 128, "mean_from_the_stack_with_no_layer": 0.055}, "r2SCAN": {"vacuum_step_hafnia_less_silica_eV": -0.137, "slab_gap_eV": 3.535, "highest_filled_state_shares": {"O": 0.94, "Si": 0.0, "Hf": 0.06, "Nb": 0.0, "Sc": 0.0}, "lowest_empty_state_shares": {"O": 0.32, "Si": 0.01, "Hf": 0.04, "Nb": 0.55, "Sc": 0.08}, "threshold_shift_V": -0.317, "largest_force_left_eV_per_angstrom": 0.082, "dopants": {"Nb": {"effective_coordination_number": 4.69, "oxygen_bond_angstrom": 1.916, "share_of_its_oxygens_on_Si": 0.5, "share_of_its_oxygens_on_Hf": 0.2}, "Sc": {"effective_coordination_number": 4.49, "oxygen_bond_angstrom": 2.052, "share_of_its_oxygens_on_Si": 0.39, "share_of_its_oxygens_on_Hf": 0.57}}, "Si_O_Si_bridges": 41, "oxygens_on_one_Si": 14, "O_O_bonds": 0}, "structure_from_the_learned_potentials": {"cell_angstrom": [10.5, 10.5, 29.0], "elements": "O O Si Si Si O O O Si O O Si O O Si O Si O Si Si O O O O O Si O Si O O O O Si O Si Si O O Si O O O O Si O O O O O O Si O O Si O O O O O O Si O Si O Si Si O O O Si Si O O O O O O O Hf O O Hf O Hf O Hf Hf O Hf O Hf Hf O O Hf O O O Hf O O O O O O Hf O O Hf O O Hf O O Hf O Hf O Hf O Hf Hf Hf O Hf O Hf O O O Hf O O O O O O O O O Hf O O Hf O Nb O O O Nb Sc Sc O O O Sc O O Sc O O Sc Sc O O O", "tags": "1110001110011001101110100001111000000010001001111010111100111110101110002211112111212211122112112221222112211121111121111221221112121211221111121111111111111111111111", "positions_angstrom": [[3.441, 9.481, 12.769], [0.163, 8.642, 11.728], [1.834, 6.057, 11.282], [5.177, 0.056, 6.906], [10.236, 8.836, 7.292], [8.065, 0.122, 8.606], [3.039, 7.111, 11.467], [1.225, 0.016, 10.399], [7.798, 0.309, 13.986], [1.141, 4.42, 7.686], [4.697, 5.555, 5.726], [1.641, 3.087, 11.703], [9.288, 0.04, 14.512], [2.021, 5.082, 5.321], [1.091, 3.98, 6.12], [0.675, 6.292, 12.362], [4.063, 8.282, 11.911], [6.965, 6.523, 6.869], [10.378, 9.599, 10.456], [4.934, 4.685, 9.589], [1.26, 6.161, 9.731], [5.476, 10.496, 8.469], [8.07, 6.719, 9.319], [4.266, 1.364, 6.507], [8.49, 2.088, 6.877], [3.159, 6.142, 5.852], [2.283, 10.496, 5.536], [5.066, 10.303, 9.977], [2.279, 4.557, 11.703], [3.752, 0.774, 10.271], [4.751, 8.84, 10.515], [9.384, 10.019, 6.496], [2.674, 8.983, 6.05], [4.204, 9.258, 6.627], [2.622, 1.268, 6.52], [8.585, 3.684, 6.533], [8.774, 4.814, 7.713], [2.877, 6.382, 7.439], [2.196, 1.057, 9.69], [6.706, 0.15, 6.3], [2.934, 7.616, 5.168], [1.292, 8.655, 6.881], [9.41, 7.366, 13.882], [8.154, 0.487, 7.028], [1.854, 2.555, 5.941], [8.077, 4.752, 11.175], [3.341, 4.837, 9.326], [6.924, 7.06, 14.636], [1.788, 2.529, 10.176], [9.471, 7.399, 7.1], [7.908, 0.728, 10.13], [7.084, 4.106, 5.942], [7.489, 7.21, 11.885], [0.238, 7.691, 13.068], [9.003, 10.33, 10.915], [6.321, 0.517, 10.754], [10.009, 3.853, 5.687], [5.543, 4.683, 8.089], [6.707, 0.672, 15.185], [5.764, 5.872, 10.359], [7.352, 6.132, 10.676], [8.231, 2.266, 10.395], [6.55, 0.822, 16.781], [2.164, 1.002, 8.079], [6.776, 7.878, 13.199], [2.068, 5.464, 8.502], [2.664, 2.189, 12.593], [7.154, 9.453, 13.309], [5.097, 3.383, 10.535], [8.352, 6.4, 7.732], [6.032, 5.204, 6.616], [10.206, 9.215, 8.873], [9.387, 3.399, 22.188], [1.881, 10.26, 21.569], [10.23, 1.872, 20.084], [4.598, 5.545, 16.656], [7.755, 1.191, 19.957], [1.924, 6.456, 17.966], [3.324, 8.66, 22.017], [10.228, 5.247, 20.241], [6.456, 5.897, 18.652], [8.984, 8.914, 18.299], [9.966, 8.743, 23.832], [5.918, 3.661, 20.962], [1.912, 1.665, 23.494], [3.093, 1.623, 21.831], [8.799, 1.733, 18.387], [4.821, 5.726, 20.768], [0.588, 3.677, 16.428], [4.141, 3.442, 21.984], [8.698, 1.48, 21.983], [0.95, 0.166, 19.76], [2.271, 8.831, 16.601], [6.822, 4.816, 22.728], [6.012, 0.221, 20.944], [1.905, 3.304, 17.948], [9.778, 7.093, 21.946], [7.224, 7.806, 23.759], [5.949, 6.68, 22.807], [9.996, 8.706, 16.526], [9.892, 10.235, 21.692], [1.516, 3.615, 21.694], [1.993, 8.711, 23.648], [6.717, 2.201, 21.979], [2.396, 5.106, 19.99], [0.638, 6.986, 23.407], [1.735, 6.875, 21.709], [2.269, 1.971, 20.03], [6.274, 7.76, 19.737], [10.132, 2.01, 16.238], [1.904, 5.09, 23.717], [3.678, 2.009, 18.412], [8.512, 4.14, 13.738], [9.685, 3.688, 18.177], [8.412, 5.314, 18.533], [9.597, 6.899, 18.461], [8.732, 5.303, 21.948], [5.013, 0.552, 17.323], [0.84, 3.601, 19.752], [0.064, 3.025, 12.109], [1.013, 6.958, 19.723], [3.035, 5.236, 22.008], [0.524, 3.448, 23.388], [4.764, 8.614, 15.978], [8.394, 8.603, 22.354], [9.908, 1.483, 23.676], [3.892, 9.266, 17.851], [0.252, 8.802, 19.544], [2.854, 8.253, 20.024], [7.391, 10.396, 22.352], [3.886, 5.677, 18.707], [9.928, 5.274, 23.729], [7.924, 8.93, 20.126], [5.408, 8.451, 21.57], [7.394, 6.854, 21.308], [4.67, 7.472, 18.317], [3.954, 6.826, 23.069], [4.32, 0.084, 22.255], [7.753, 4.3, 20.204], [6.998, 2.349, 17.298], [5.993, 7.06, 16.536], [4.833, 1.746, 20.135], [7.516, 5.223, 16.536], [0.7, 10.333, 23.282], [10.172, 0.25, 18.115], [8.672, 3.196, 12.15], [7.824, 1.605, 12.952], [1.938, 3.561, 14.933], [10.384, 5.488, 15.928], [3.262, 2.277, 14.718], [5.782, 3.978, 16.916], [8.665, 5.79, 14.822], [4.87, 2.445, 13.75], [4.783, 3.804, 18.74], [2.435, 0.618, 15.084], [0.124, 0.064, 15.895], [1.36, 8.105, 14.232], [4.142, 2.709, 16.386], [3.107, 9.162, 14.726], [5.372, 9.619, 19.37], [5.187, 7.65, 12.894], [4.658, 2.082, 11.836], [0.895, 7.365, 16.309], [7.211, 8.074, 17.73], [7.809, 0.065, 17.476], [2.576, 0.231, 18.427]]}, "structure_after_r2SCAN": {"cell_angstrom": [10.5, 10.5, 29.0], "elements": "O O Si Si Si O O O Si O O Si O O Si O Si O Si Si O O O O O Si O Si O O O O Si O Si Si O O Si O O O O Si O O O O O O Si O O Si O O O O O O Si O Si O Si Si O O O Si Si O O O O O O O Hf O O Hf O Hf O Hf Hf O Hf O Hf Hf O O Hf O O O Hf O O O O O O Hf O O Hf O O Hf O O Hf O Hf O Hf O Hf Hf Hf O Hf O Hf O O O Hf O O O O O O O O O Hf O O Hf O Nb O O O Nb Sc Sc O O O Sc O O Sc O O Sc Sc O O O", "tags": "1110001110011001101110100001111000000010001001111010111100111110101110002211112111212211122112112221222112211121111121111221221112121211221111121111111111111111111111", "positions_angstrom": [[3.354, 9.665, 12.621], [0.176, 8.725, 11.628], [1.713, 6.139, 11.252], [5.177, 0.056, 6.906], [10.236, 8.836, 7.292], [8.065, 0.122, 8.606], [2.882, 7.226, 11.458], [1.174, 0.163, 10.376], [7.653, 0.511, 13.784], [1.141, 4.42, 7.686], [4.697, 5.555, 5.726], [1.596, 3.173, 11.602], [9.173, 0.358, 14.237], [2.021, 5.082, 5.321], [1.091, 3.98, 6.12], [0.497, 6.359, 12.275], [3.921, 8.407, 11.817], [6.965, 6.523, 6.869], [10.356, 9.713, 10.413], [4.922, 4.731, 9.579], [1.217, 6.189, 9.678], [5.476, 10.496, 8.469], [8.046, 6.79, 9.281], [4.266, 1.364, 6.507], [8.49, 2.088, 6.877], [3.159, 6.142, 5.852], [2.283, 10.496, 5.536], [5.006, 10.372, 9.954], [2.191, 4.66, 11.679], [3.743, 0.903, 10.237], [4.596, 8.905, 10.401], [9.384, 10.019, 6.496], [2.674, 8.983, 6.05], [4.204, 9.258, 6.627], [2.622, 1.268, 6.52], [8.585, 3.684, 6.533], [8.774, 4.814, 7.713], [2.877, 6.382, 7.439], [2.186, 1.164, 9.676], [6.706, 0.15, 6.3], [2.934, 7.616, 5.168], [1.292, 8.655, 6.881], [9.296, 7.61, 13.758], [8.154, 0.487, 7.028], [1.854, 2.555, 5.941], [7.99, 4.836, 11.06], [3.33, 4.85, 9.33], [6.814, 7.297, 14.469], [1.761, 2.658, 10.063], [9.471, 7.399, 7.1], [7.873, 0.789, 10.094], [7.084, 4.106, 5.942], [7.421, 7.324, 11.789], [0.151, 7.797, 12.959], [8.984, 10.43, 10.902], [6.286, 0.55, 10.718], [10.009, 3.853, 5.687], [5.543, 4.683, 8.089], [6.532, 0.824, 14.952], [5.694, 5.979, 10.301], [7.278, 6.227, 10.606], [8.191, 2.34, 10.257], [6.358, 1.09, 16.532], [2.164, 1.002, 8.079], [6.669, 8.072, 13.031], [2.068, 5.464, 8.502], [2.646, 2.271, 12.45], [7.048, 9.642, 13.094], [5.14, 3.449, 10.529], [8.352, 6.4, 7.732], [6.032, 5.204, 6.616], [10.206, 9.215, 8.873], [9.26, 3.792, 21.886], [1.754, 10.653, 21.267], [10.056, 2.259, 19.798], [4.449, 5.854, 16.383], [7.581, 1.585, 19.655], [1.783, 6.808, 17.693], [3.197, 9.053, 21.715], [10.081, 5.636, 19.942], [6.298, 6.238, 18.327], [8.834, 9.264, 18.027], [9.839, 9.136, 23.53], [5.799, 4.036, 20.687], [1.785, 2.058, 23.192], [2.966, 2.016, 21.529], [8.63, 2.092, 18.077], [4.699, 6.129, 20.463], [0.416, 3.97, 16.148], [4.014, 3.835, 21.681], [8.572, 1.874, 21.681], [0.762, 0.542, 19.502], [2.037, 9.185, 16.394], [6.696, 5.209, 22.426], [5.889, 0.58, 20.633], [1.732, 3.675, 17.659], [9.651, 7.486, 21.644], [7.098, 8.199, 23.457], [5.822, 7.073, 22.505], [9.821, 9.083, 16.243], [9.765, 10.628, 21.39], [1.39, 4.008, 21.392], [1.866, 9.104, 23.345], [6.601, 2.594, 21.696], [2.257, 5.48, 19.702], [0.511, 7.379, 23.105], [1.608, 7.268, 21.407], [2.098, 2.36, 19.744], [6.12, 8.11, 19.451], [9.945, 2.309, 16.015], [1.777, 5.484, 23.415], [3.512, 2.347, 18.157], [8.489, 4.26, 13.586], [9.523, 4.044, 17.892], [8.276, 5.678, 18.226], [9.496, 7.25, 18.12], [8.605, 5.696, 21.646], [4.814, 0.865, 17.051], [0.681, 3.979, 19.466], [0.012, 3.071, 11.987], [0.868, 7.329, 19.433], [2.908, 5.629, 21.706], [0.397, 3.841, 23.086], [4.567, 8.907, 15.765], [8.267, 8.996, 22.052], [9.781, 1.876, 23.374], [3.664, 9.581, 17.681], [0.096, 9.162, 19.273], [2.728, 8.681, 19.694], [7.264, 10.789, 22.05], [3.754, 5.994, 18.426], [9.801, 5.667, 23.426], [7.762, 9.324, 19.844], [5.282, 8.844, 21.268], [7.265, 7.24, 21.004], [4.515, 7.793, 18.059], [3.827, 7.22, 22.767], [4.193, 0.477, 21.953], [7.613, 4.694, 19.898], [6.818, 2.637, 16.961], [5.821, 7.38, 16.311], [4.666, 2.085, 19.865], [7.381, 5.456, 16.283], [0.573, 10.726, 22.98], [9.997, 0.599, 17.861], [8.615, 3.302, 12.013], [7.542, 1.815, 12.755], [1.744, 3.794, 14.644], [10.213, 5.779, 15.697], [3.101, 2.539, 14.528], [5.627, 4.284, 16.649], [8.514, 5.986, 14.595], [4.775, 2.754, 13.679], [4.66, 4.134, 18.486], [2.262, 0.889, 14.896], [0.013, 0.38, 15.664], [1.293, 8.194, 14.085], [3.937, 3.053, 16.188], [2.943, 9.399, 14.585], [5.226, 9.964, 19.068], [5.092, 7.797, 12.741], [4.765, 2.141, 11.837], [0.671, 7.663, 16.11], [7.084, 8.385, 17.459], [7.634, 0.381, 17.242], [2.384, 0.599, 18.171]]}, "run_times": ["melt and quench of 2 cells with the learned potential PET-MAD, 64 runs (166 atoms): 2,977 to 4,756 s each on 4 vCPUs (AMD EPYC, Intel Xeon).", "r²SCAN relaxation, 128 runs (166 atoms): 106 to 1,069 s each on 16 vCPUs (AMD EPYC, Intel Xeon).", "HSE06 single point, 4 runs (166 atoms): 467 to 502 s each on 16 vCPUs (AMD EPYC)."]}